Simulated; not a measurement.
{"film": "amorphous In–Zn oxide (In:Zn = 1:1)", "defect": "one added H", "method": "Plane-wave PAW DFT in VASP 6.6.1, with the potentials In_d, Ga_d_GW, Zn, O and H, at 450 eV, in a periodic amorphous cell of about 72 metal atoms, made self-consistent at the one k-point (¼, ¼, ¼). Each run begins with a rough one in PBEsol, which in a charged cell gives a BRMIX warning, as it starts from neutral atoms. Every run is a single point at a structure that r²SCAN relaxed in our DFT code, in a cell that a learned potential had quenched. A defect's structure is a minimum from a search about one site. It needn't be the lowest there, nor its charge the stable one. The cell has one defect for about 100 O, and a uniform background cancels any charge. Its O are matched to the perfect film's by the least movement, which also names any vacant site, and a distance from the defect is from the nearest of that site and its H. r²SCAN and LAK are meta-GGAs, and HSE06 is a screened hybrid. A hyperfine coupling, as ESR or ENDOR sees it, is between the cell's one unpaired electron and a nucleus, with the atoms at rest, scalar relativity and no spin–orbit coupling. It has an isotropic (Fermi contact) part and a dipolar one, and its principal values include both. The core's polarisation is included for O, and left out for the metals. The nuclear g-factors are 5.586 for ¹H, −0.758 for ¹⁷O, 1.231 for ¹¹⁵In, 1.344 for ⁶⁹Ga and 0.350 for ⁶⁷Zn, from PySCF's table. An atom's spin is that within its own sphere, so the atoms' spins add up to less than one, and H's small sphere holds only about 37% of a neutral H atom's. The spread is the share of the atoms over which the spin lies, by the participation ratio of their spins' sizes. The pattern's standard deviation is that in field of all the ESR lines together, resolved splittings included, from the couplings of all the cell's In, Ga and H, taken as those isotopes, over all directions, at a g of 2 and in a much greater field. It isn't one line's width, and where one nucleus gives most of it, ESR may see separate lines. In, Ga and Zn count as bonded to O within 2.65, 2.35 and 2.5 Å, and to H within 2.45, 2.2 and 2.25, and H to O within 1.3.", "film's_making": "The film is modelled by 7 cubic, periodic and stoichiometric cells of 162 atoms, with no surface and no hydrogen of their own. A learned potential cooled each from a melt, at 10 K/ps from 1,900 to 700 K, at no pressure. 5 more of this film's cells were dropped for beginning to crystallise. r²SCAN relaxed the cells to zero pressure, though a cube keeps a shear stress of about 1 GPa, and aged them: it put a vacancy (neutral, and +2) or a proton at each O, or a hydride beside each metal atom, relaxed, undid that and relaxed again, and kept any form that was over 0.04 eV lower with no O–O or metal–metal bond. A wider search can still find lower ones. A sputtered or ALD film isn't made so, and its structure may differ.", "known_errors": "Such a form is almost never the stable one, and many sites have none. Of about 2,100, 99% lay over the mean of the two neighbouring charges in HSE06, and a neutral H atom by 1.7 to 3.2 eV. In eight small radicals in r²SCAN, each element's largest principal values were on average within 3% of those of PySCF with all electrons. In another, whose spin lies in a p orbital of O, r²SCAN's isotropic part there was 50% too large, and HSE06's 4%. At a Zn with spin in its d shell, the core's term that is left out can exceed the isotropic coupling. In six defects' cells in r²SCAN, four k-points moved the largest isotropic coupling by at most 3%, though in three the gap closed, so a larger cell, which wasn't tried, might not hold the electron so. LAK's and HSE06's values are at r²SCAN's structure, and would differ at their own. No second code has repeated a film.", "lab_check": "Against the largest principal values at ten nuclei, of interstitial Zn in ZnSe, H in CaF₂, muonium in MgO and the radicals ZnH, GaO and InO, HSE06's median miss was 5%, with eight within 30%, which passes our bars of 15% and three quarters. r²SCAN's was 5%, and LAK's 6%. But the only Ga and In among them, in GaO and InO, were 46 and 68% too small in HSE06, 30 and 44% in r²SCAN, and 10 and 12% in LAK. We found no measured coupling of a vacancy, or in a film.", "series": "Hyperfine couplings: added H atoms in amorphous In–Zn oxide (In:Zn = 1:1)", "cell": {"name": "cell 1, site 76", "atoms_with_no_defect": "In36 Zn36 O90", "side_Å": 12.82, "film's_density_g/cm³": 6.32}, "charge": "0", "hydrogen_is": "H on metal", "atoms_within_4_Å_of_the_defect_or_described_below,_by_their_numbers_in_this_cell,_xyz_in_Å": "H 162: 0.00 0.00 0.00; Zn 46: 1.68 0.35 0.10; Zn 39: -1.72 0.32 -0.66; O 105: 1.48 -0.84 -1.44; O 131: -1.92 -1.14 0.58; Zn 45: -0.42 -1.69 1.73; O 151: -0.76 1.57 -1.78; O 119: 0.95 2.14 1.01; O 129: 2.02 -0.54 1.84; O 157: -0.52 0.04 2.82; O 76: -2.27 1.71 0.73; Zn 41: 1.31 -2.77 -0.68; Zn 65: -2.27 0.42 2.13; In 27: 0.86 0.86 -3.01; In 7: -0.82 3.15 0.25; O 132: 0.90 -2.96 1.22; In 5: 1.27 1.15 3.03; Zn 70: -0.99 -2.27 -2.70; O 94: 3.52 1.14 0.24; O 114: -0.31 -3.59 -1.39; O 86: -3.36 0.46 -1.86; In 18: 2.92 3.08 1.08", "about_this_form": ["This form is a minimum in r²SCAN, but not in HSE06. Relaxing it in HSE06 in our DFT code led to another structure, with a move of 1.2 Å and a formation energy about 2.5 eV lower, whose highest electron lies in the conduction band. All values here, HSE06's included, are at r²SCAN's structure."], "electrons": "one fewer than O²⁻, OH⁻, H⁻ and H₂ need, as with a neutral H atom or a hole on O", "energy_over_the_mean_of_the_two_neighbouring_charges'_forms_(at_−1,_the_one_that_was_searched_as_H⁻_on_metal)_in_HSE06_in_dft,_which_is_positive_if_this_form_is_never_the_stable_one_eV": 2.39, "spin's_spread": {"r²SCAN": 0.049, "LAK": 0.048, "HSE06": 0.04}, "atom_with_the_most_spin_in_its_sphere": {"r²SCAN": "H 162", "LAK": "H 162", "HSE06": "H 162"}, "nuclei,_which_are_any_H_and_the_atoms_with_the_most_spin_or_contact_density": [{"nucleus": "¹H of atom 162", "neighbours_(and_how_many_O_each_metal_has)": "Zn at 1.72 Å (4 O), Zn at 1.87 Å (4 O); nearest O at 2.23 and 2.31 Å", "spin_in_s,_p_and_d": {"r²SCAN": "0.204 0.001 0.000", "LAK": "0.206 0.001 0.000", "HSE06": "0.236 0.000 0.000"}, "isotropic_coupling_MHz": {"r²SCAN": 796, "LAK": 795, "HSE06": 901}, "principal_values_MHz": {"r²SCAN": [795, 796, 798], "LAK": [794, 795, 797], "HSE06": [899, 901, 903]}}, {"nucleus": "¹⁷O of atom 105", "neighbours_(and_how_many_O_each_metal_has)": "Zn at 1.96 Å (4 O), Zn at 2.09 Å (4 O), In at 2.20 Å (6 O), In at 2.40 Å (6 O); H at 2.23 Å", "from_the_defect_Å": 2.23, "in_the_perfect_film": "Zn at 1.92 Å (4 O), Zn at 2.09 Å (4 O), In at 2.25 Å (6 O), In at 2.36 Å (6 O)", "moved_from_there_Å": 0.1, "spin_in_s,_p_and_d": {"r²SCAN": "0.006 0.112 0.000", "LAK": "0.007 0.120 0.000", "HSE06": "0.007 0.117 0.000"}, "isotropic_coupling_MHz": {"r²SCAN": -52.3, "LAK": -57.1, "HSE06": -49.9}, "principal_values_MHz": {"r²SCAN": [-31.1, -31.4, -94.5], "LAK": [-36.0, -36.3, -98.9], "HSE06": [-27.6, -27.8, -94.3]}}, {"nucleus": "¹⁷O of atom 131", "neighbours_(and_how_many_O_each_metal_has)": "Zn at 1.93 Å (4 O), Zn at 1.96 Å (4 O), In at 2.06 Å (5 O), Zn at 2.23 Å (4 O)", "from_the_defect_Å": 2.31, "in_the_perfect_film": "Zn at 1.90 Å (4 O), Zn at 1.95 Å (4 O), In at 2.07 Å (5 O), Zn at 2.27 Å (4 O)", "moved_from_there_Å": 0.12, "spin_in_s,_p_and_d": {"r²SCAN": "0.006 0.076 0.000", "LAK": "0.006 0.079 0.000", "HSE06": "0.006 0.077 0.000"}, "isotropic_coupling_MHz": {"r²SCAN": -49.4, "LAK": -51.7, "HSE06": -47.4}, "principal_values_MHz": {"r²SCAN": [-34.7, -34.9, -78.6], "LAK": [-37.4, -37.6, -80.0], "HSE06": [-32.2, -32.5, -77.4]}}, {"nucleus": "⁶⁷Zn of atom 46", "neighbours": "O at 1.96, 1.98, 2.00 and 2.14 Å; H at 1.72 Å; nearest metal In at 3.06 Å", "from_the_defect_Å": 1.72, "in_the_perfect_film": "O at 1.92, 1.97, 2.02 and 2.10 Å; nearest metal In at 3.08 Å", "moved_from_there_Å": 0.1, "spin_in_s,_p_and_d": {"r²SCAN": "-0.007 0.002 0.072", "LAK": "-0.008 0.000 0.077", "HSE06": "-0.008 0.005 0.063"}, "isotropic_coupling_MHz": {"r²SCAN": -35.7, "LAK": -36.8, "HSE06": -36.8}, "principal_values_MHz": {"r²SCAN": [-18.6, -37.8, -50.7], "LAK": [-18.8, -38.9, -52.7], "HSE06": [-20.0, -39.6, -50.9]}}, {"nucleus": "⁶⁷Zn of atom 39", "neighbours": "O at 1.93, 1.94, 2.05 and 2.05 Å; H at 1.87 Å; nearest metal Zn at 2.85 Å", "from_the_defect_Å": 1.87, "in_the_perfect_film": "O at 1.90, 1.93, 2.01 and 2.04 Å; nearest metal Zn at 2.85 Å", "moved_from_there_Å": 0.1, "spin_in_s,_p_and_d": {"r²SCAN": "-0.009 -0.001 0.052", "LAK": "-0.009 -0.002 0.055", "HSE06": "-0.010 0.000 0.044"}, "isotropic_coupling_MHz": {"r²SCAN": -40.3, "LAK": -39.9, "HSE06": -43.8}, "principal_values_MHz": {"r²SCAN": [-32.2, -36.5, -52.2], "LAK": [-31.5, -35.8, -52.4], "HSE06": [-35.6, -41.4, -54.3]}}, {"nucleus": "¹¹⁵In of atom 27", "neighbours": "O at 2.15, 2.19, 2.21, 2.22, 2.36 and 2.40 Å; nearest metal In at 3.22 Å", "from_the_defect_Å": 3.24, "in_the_perfect_film": "O at 2.15, 2.20, 2.21, 2.22, 2.36 and 2.39 Å; nearest metal In at 3.23 Å", "moved_from_there_Å": 0.04, "spin_in_s,_p_and_d": {"r²SCAN": "-0.001 -0.001 0.000", "LAK": "-0.001 -0.002 0.000", "HSE06": "-0.001 -0.001 0.000"}, "isotropic_coupling_MHz": {"r²SCAN": -20.4, "LAK": -26.7, "HSE06": -26.9}, "principal_values_MHz": {"r²SCAN": [-19.9, -20.2, -21.0], "LAK": [-25.9, -26.6, -27.6], "HSE06": [-26.3, -26.7, -27.6]}}, {"nucleus": "¹¹⁵In of atom 18", "neighbours": "O at 2.14, 2.17, 2.19, 2.19, 2.20 and 2.32 Å; nearest metal Zn at 3.10 Å", "from_the_defect_Å": 4.38, "in_the_perfect_film": "O at 2.14, 2.18, 2.18, 2.19, 2.21 and 2.32 Å; nearest metal Zn at 3.09 Å", "moved_from_there_Å": 0.01, "spin_in_s,_p_and_d": {"r²SCAN": "-0.001 0.000 0.001", "LAK": "-0.001 0.000 0.001", "HSE06": "-0.001 0.000 0.001"}, "isotropic_coupling_MHz": {"r²SCAN": -23.4, "LAK": -23.9, "HSE06": -22.6}, "principal_values_MHz": {"r²SCAN": [-21.4, -24.1, -24.7], "LAK": [-22.1, -24.7, -25.1], "HSE06": [-20.7, -23.3, -23.7]}}], "ESR_pattern's_standard_deviation_mT": {"whole": {"r²SCAN": 15.2, "LAK": 15.3, "HSE06": 16.9}, "without_the_nucleus_that_adds_most": {"r²SCAN": 5.4, "LAK": 5.8, "HSE06": 5.2}}, "run_times": ["r²SCAN single point with spin, and hyperfine couplings, in VASP (163 atoms): 1,770 s on 16 vCPUs (AMD EPYC).", "LAK single point with spin, and hyperfine couplings, in VASP (163 atoms): 3,330 s on 16 vCPUs (AMD EPYC).", "HSE06 single point with spin, and hyperfine couplings, in VASP (163 atoms): 3,086 s on 32 vCPUs (AMD EPYC)."]}